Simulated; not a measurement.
{"property": "the formation energy and dipole of a step, from a vicinal face", "crystal": "NiAl, in the B2 structure", "terrace": "(110)", "step": "the step along [1-11]", "vicinal_face": "(5 4 -1)", "PBEsol_sizes_ang": {"terraces' width": 10.52, "step's period": 4.96, "step's height": 2.02}, "series": ["The step along [1-11] on NiAl(110), by the terraces' width", "The step along [1-11] between (110) terraces, on the (5 4 -1) faces of B2 crystals, by the crystal"], "method": "Plane-wave PAW DFT in VASP 6.6.1, in r²SCAN+rVV10, PBEsol, RPBE and LDA, with the datasets Al and Ni (made for PBE), a cutoff of 400 eV and 0.3 eV of first-order Methfessel–Paxton smearing, from which the energies are extrapolated to none. In rVV10, b is 11.95. PBEsol relaxed the atoms, keeping their symmetry, until no force passed 0.010 eV/Å, with rough real-space projectors and 16 k-points in the whole zone. Each method's energy is a single point on that structure, stretched to the method's own bulk lattice, on 80 k-points in PBEsol and as dense a mesh in the others. Each slab's energy includes a small correction for the truncation of its Ewald sum. The runs have no spin. There is no spin–orbit, zero-point or thermal term. No reconstruction was tried, though some real faces and edges have one.", "definitions": "A vicinal face is a regular staircase of terraces and steps, each one layer high. The step's energy is the face's energy less that of its terraces, for each period or length of step, so it includes the steps' interaction at this spacing. The terraces' part is read from a straight line through the energies of relaxed flat slabs of 4 to 13 layers, whose single points have 924 k-points, at as many Ni atoms for the area projected on the terrace. That fit, and the mean that gives the terrace's work function, weight the thicker slabs more. No edge with partly filled rows or swapped atoms was tried. The dipole is the fall in the work function from the flat terrace's, times the face's area for each period of step and the vacuum's permittivity, and is positive with its positive end outward. Each slab was cut from the bulk crystal with a centre of inversion, so that its two faces are alike, and no atom is held. Lengths are in Å, and atoms are listed from the outermost in. Neighbours are those within 2.98 Å as cut. An atom's move and the mean change in its distances to them are from the slab as cut. Its d centre is the mean energy of its filled d states, relative to the Fermi level.", "known_errors": "This method missed our check against 13 measured step energies, some of which are free energies at high temperature. r²SCAN+rVV10's median error was 17% (PBEsol 11%, LDA 14%, RPBE 41%), within our mark of 20%, but only 61% of clearly different pairs came in the right order, where we asked for 80%. Its eight values on Cu, Ag, Pt and Pb were all within 20%, and two on TiN(100) within 31%. On Nb(110) it was five times the measured value, whose surface probably held oxygen. Its dipoles were 28% under the measured one on Cu(111), and 76% under on Pt(111). In PBEsol tests, steps' energies on Cu(111), Cu(100), Ru(0001), Mo(110) and Ir(111) stayed within ±1.5% in slabs 16 to 24 Å thick. Al's were up to 17% higher at 18 Å than at 24 Å with a denser k-mesh and wider smearing, and their dipoles were up to 3.5 times as large, or of the other sign. From 24 to 36 Å, four of Al's then stayed within ±3%, though their dipoles still moved by 10 to 28%. One on Ir(110) varied by ±9% from 18 to 30 Å, one on Pb(100) by ±10% from 18 to 24 Å, and one on Pb(111) by ±13% from 18 to 36 Å. On wide terraces of Cu and Ag, a k-mesh 1.7 times as dense each way moved them by 1 to 3%. Relaxing in each method moved those on Cu, Ru, Mo and TiN(100) by at most 0.5%. None of 13 steps found a lower structure when shaken in a cell twice as long.", "step_energy_meV_per_period": {"r²SCAN+rVV10": 754, "PBEsol": 700, "RPBE": 589, "LDA": 713}, "step_energy_meV_per_ang": {"r²SCAN+rVV10": 152.5, "PBEsol": 141.2, "RPBE": 116.6, "LDA": 145.2}, "agreement": "The methods agree on its sign, and their range is 24% of their mean.", "changes_in_PBEsol's_energy_per_period_in_numerical_checks": {"a slab about 13 Å thick in place of 18": "-11 meV (2%)", "a k-mesh about 1.25 times as coarse each way": "+1 meV (0%)", "the two flat slabs of the nearest thicknesses in place of the line through all": "-3 meV (0%)"}, "trial_with_spin": "In r²SCAN+rVV10, on the relaxation's k-mesh and begun with 1 μB on each transition-metal atom, the thinner slab kept no moment over 0.05 μB.", "vicinal_face's_surface_energy_J_per_m2": {"r²SCAN+rVV10": 2.206, "PBEsol": 1.992, "RPBE": 1.585, "LDA": 2.074}, "vicinal_face's_work_function_eV": {"PBEsol": 4.7, "RPBE": 4.51, "LDA": 4.86}, "step_dipole_debye_per_period": {"PBEsol": 0.186, "RPBE": 0.17, "LDA": 0.18}, "left_out": "That work function and the dipole aren't given in r²SCAN+rVV10, where the runs met their tolerance on the energy before the densities had settled enough for those.", "change_in_PBEsol's_dipole_on_the_thinner_slab": "+0.004 debye (2%)", "in_PBEsol": {"missing_neighbours_per_period_beyond_the_terraces'": 4.0, "fall_in_the_step's_energy_by_relaxation_meV_per_period": 158, "slab": {"face": "(5 4 -1)", "atoms": {"Ni": 40, "Al": 40}, "thickness_in_the_terrace's_layers": 8.9, "cell_ang": [[4.959, 0.0, 0.0], [0.0, 10.712, 0.0], [0.0, 0.0, 29.2]], "upper_face's_atoms_that_lack_neighbours": ["Al at 0.02 1.82 23.15; 8 neighbours; moved by +0.02 -0.09 -0.07; bonds -0.7%", "Ni at 2.55 1.74 22.99; 8 neighbours; moved by +0.07 -0.17 -0.22; bonds -3.5%; d centre -1.81 eV", "Al at 1.66 10.26 22.83; 10 neighbours; moved by +0.01 -0.07 +0.06; bonds +0.6%", "Ni at 4.15 10.29 22.62; 10 neighbours; moved by +0.02 -0.04 -0.15; bonds -1.9%; d centre -1.99 eV", "Al at 3.30 8.02 22.41; 10 neighbours; moved by -0.01 -0.01 +0.08; bonds +0.7%", "Ni at 0.81 8.06 22.20; 10 neighbours; moved by -0.02 +0.02 -0.13; bonds -1.8%; d centre -2.00 eV", "Al at -0.03 5.76 21.99; 10 neighbours; moved by -0.03 +0.02 +0.10; bonds +0.7%", "Ni at 2.43 5.83 21.80; 10 neighbours; moved by -0.05 +0.10 -0.09; bonds -1.6%; d centre -1.99 eV", "Al at 1.65 3.50 21.62; 12 neighbours; moved by +0.00 +0.06 +0.18; bonds +1.3%", "Ni at 4.10 3.47 21.49; 12 neighbours; moved by -0.03 +0.03 +0.05; bonds +0.3%; d centre -2.12 eV"]}}, "terrace's_surface_energy_J_per_m2": {"r²SCAN+rVV10": 2.014, "PBEsol": 1.813, "RPBE": 1.44, "LDA": 1.889}, "terrace's_work_function_eV": {"r²SCAN+rVV10": 4.91, "PBEsol": 4.83, "RPBE": 4.63, "LDA": 4.99}, "bulk_lattices_ang": {"r²SCAN+rVV10": {"a": 2.857}, "PBEsol": {"a": 2.863}, "RPBE": {"a": 2.916}, "LDA": {"a": 2.837}}, "run_times": ["r²SCAN+rVV10 fit of a bulk lattice, in VASP (2 atoms): 167 s on 16 vCPUs (AMD EPYC).", "PBEsol fit of a bulk lattice, in VASP (2 atoms): 41 s on 16 vCPUs (AMD EPYC).", "RPBE fit of a bulk lattice, in VASP (2 atoms): 41 s on 16 vCPUs (AMD EPYC).", "LDA fit of a bulk lattice, in VASP (2 atoms): 44 s on 16 vCPUs (AMD EPYC).", "PBEsol relaxation of a slab, in VASP, 2 runs (58 to 80 atoms): 490 to 1,206 s each on 32 vCPUs (AMD EPYC, Intel Xeon).", "r²SCAN+rVV10 single point of a slab, in VASP, 2 runs (58 to 80 atoms): 995 to 6,051 s each on 32 vCPUs (AMD EPYC).", "PBEsol relaxation of a slab, in VASP, 10 runs (8 to 26 atoms): 165 to 1,260 s each on 16 vCPUs (AMD EPYC, Intel Xeon).", "r²SCAN+rVV10 single point of a slab, in VASP, 11 runs (8 to 26 atoms): 833 to 7,046 s each on 16 vCPUs (AMD EPYC, Intel Xeon).", "PBEsol single point of a slab, in VASP, 3 runs (58 to 80 atoms): 1,438 to 3,940 s each on 32 vCPUs (AMD EPYC, Intel Xeon).", "PBEsol single point of a slab, in VASP, 10 runs (8 to 26 atoms): 164 to 2,080 s each on 16 vCPUs (AMD EPYC).", "RPBE single point of a slab, in VASP (80 atoms): 5,440 s on 32 vCPUs (AMD EPYC).", "RPBE single point of a slab, in VASP, 10 runs (8 to 26 atoms): 208 to 2,611 s each on 16 vCPUs (AMD EPYC).", "LDA single point of a slab, in VASP (80 atoms): 3,854 s on 32 vCPUs (AMD EPYC).", "LDA single point of a slab, in VASP, 10 runs (8 to 26 atoms): 182 to 2,411 s each on 16 vCPUs (AMD EPYC, Intel Xeon)."]}